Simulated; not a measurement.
{"formula": "Sr2MnAs2", "space_group": "Cmc2_1", "property": "refractive index and optical absorption", "method": {"name": "r²SCAN+rVV10 by independent particles, moved to HSE06's gap, without excitons, local fields, phonons or spin–orbit coupling", "program": "dft", "known_error": "We have no test on magnets, and in our tests on 54 other crystals with direct gaps over 1.2 eV, it missed the refractive index measured below the gap by 3% on average."}, "notes": ["In a magnet one shift for all transitions is crude, and those within an ion's own shell, which colour many such crystals, are missing.", "The onsets share the error of HSE06's gap. We have no test on such magnets, and in our tests on 44 magnetic insulators of 3d metals HSE06 missed the measured gap by 0.7 eV on average.", "The remaining notes are on the crystal's structure and ground state.", "Without a U, the gap in r²SCAN+rVV10 of a compound with moments on an open d shell can be several times too narrow.", "r²SCAN+rVV10 can choose the wrong magnetic order, or give one to a crystal that really has none."], "caution": "Some of these results are doubtful; see the notes after them.", "values": {"refractive_index_at_long_wavelengths": 2.86, "electronic_permittivity": 8.15, "refractive_index_at_589_nm": 3.61, "refractive_index_at_589_nm_by_polarisation": {"along a": 3.52, "along b": 3.61, "along c": 3.68}, "birefringence_at_long_wavelengths": 0.05, "birefringence_at_589_nm": 0.16, "abbe_number": null, "onset_of_direct_absorption_at_1_per_μm_eV": 1.99, "onset_above_band_gap_eV": 0.33, "onset_of_direct_absorption_at_10_per_μm_eV": 2.35, "direct_absorption_at_589_nm_per_μm": 3.3, "efficiency_of_an_ideal_solar_cell_0.5_μm_thick_by_direct_absorption_percent": 19.2}, "structure": {"cell": {"a": 4.381, "b": 16.421, "c": 7.649}, "sites": [["Sr", "4a", 0, 0.0361, 0], ["Sr", "4a", 0, 0.2063, 0.331], ["Mn", "4a", 0, 0.4076, 0.1433], ["As", "4a", 0, 0.1663, 0.7215], ["As", "4a", 0, 0.44, 0.7976]], "relaxed_in": "r²SCAN+rVV10", "starting_structure": "a calculated one from the Alexandria database"}, "ground_state": {"method": "r²SCAN+rVV10", "program": "dft", "energy_above_hull_meV_per_atom": 30, "magnetic_order": "antiferromagnetic"}, "notes_on_the_results": {"notes": ["Every transition is moved up by 0.43 eV, which makes the least direct gap 1.88 eV, as in HSE06. The band gap in HSE06 is 1.67 eV, and without phonons nothing is absorbed between the two.", "The transition across r²SCAN+rVV10's least direct gap is weak: its Kane energy 2|p|²/m is 0.12 eV, as a mean over polarisations (0.37 along a, 0.00 along b and 0.00 along c). The first transition at that point whose mean Kane energy is 1 eV or more lies 0.60 eV higher.", "The polarisations' onsets lie close together: their spread, from where one reaches 1 per μm to where all do, is 0.03 eV.", "Up to 9 eV, the mean ε₂, smoothed by 0.1 eV, has a peak of 11 at 3.0 eV.", "Light of 589 nm lies above the direct gap, so the index there is the real part of a complex one, which we haven't tested and which can change fast with the wavelength. The mean index rises by 0.6863 from 656 to 486 nm, for an Abbe number of 3.8, which doesn't count, since the crystal absorbs at or near those wavelengths.", "Sunlight (AM1.5G) offers 23.5 mA/cm² above the band gap of 1.67 eV, of which a film 500 nm thick on a mirror, with no reflection at its front, absorbs 15.4 by direct transitions. With only the radiative loss of a perfect absorber with that gap, a film's efficiency would be 19.2%.", "The remaining notes are on the crystal's structure and ground state.", "The crystal lies 30 meV per atom above another structure of this formula, one from Alexandria in space group Ibam."]}, "run_times": {"this_property": ["HSE06 single point with band energies (20 atoms, 18 k-points, bands at 6 k-points, spin-polarised): 69 s on 16 vCPUs (AMD EPYC).", "HSE06 single point (20 atoms, 18 k-points, spin-polarised): 50 s on 16 vCPUs (AMD EPYC).", "r²SCAN+rVV10 single point with independent-particle optics (20 atoms, 80 k-points, 288 bands, k·p interpolation between the k-points, spin-polarised): 3.6 min on 16 vCPUs (AMD EPYC).", "r²SCAN+rVV10 single point with independent-particle optics (20 atoms, 80 k-points, 1 k-point for the optics, 91 empty bands, spin-polarised): 59 s on 16 vCPUs (AMD EPYC).", "Together these used 1.7 vCPU-hours."]}}